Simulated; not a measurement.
{"material": "GaN with Ca on 8.33% of the cation sites and Zr on 8.33% of the cation sites, stress-free", "series": ["Wurtzites with 4 Ca on cation sites and 4 Zr on cation sites, in a cell of 48 formula units, stress-free: the host changes", "GaN with 4 X on cation sites and 4 Zr on cation sites, in a cell of 48 formula units, stress-free: the element X changes", "GaN with 4 Ca on cation sites and 4 X on cation sites, in a cell of 48 formula units, stress-free: the element X changes", "GaN with n Ca on cation sites and n Zr on cation sites, in a cell of 48 formula units, stress-free: the number n changes"], "method": "Plane-wave PAW DFT in our DFT code, with static nuclei, in a neutral periodic cell of 48 formula units, Ga40Ca4Zr4N48. Structures were searched with the learned potential PET-MAD, which also proposed the steps, and relaxed on r²SCAN+rVV10's forces at the k-point (¼, ¼, ¼). Values in r²SCAN, PBEsol and LDA are each relaxed again in that functional, on its own lattice, and HSE06's are single points on the r²SCAN+rVV10 structures. Energies, gaps and charges are taken on four k-points that include Γ, after a search for lower electronic states, which also tries spin in the main method, and in the others if the gap is narrow. A gap is between the last filled and the first empty level there, a defect's included. The smooth cutoff is centred at 570 eV, or 510 eV in HSE06. The cell's size and c/a are free, and it keeps its hexagonal shape. The cations are in one fixed quasi-random arrangement. Coordinations are Hoppe's effective ones, with their weighted bond lengths. The dopants' and vacancies' sites aren't searched again in the reversed state, so it can differ in energy. Uniform reversal is a climbing elastic band on which the columns of atoms along c are held in step. The atoms are otherwise free. A barrier is its top over the starting state. That top wasn't tested for a second unstable direction, so a lower way may lie beside it. The polarisation is half the charge that a reversal moves along c, by Berry phases. Those phases, and the images' and the reversed state's energies, are at (¼, ¼, ¼). The steepest slope is the field along c at which the band's own path would run downhill throughout. Nothing is relaxed in a field, so it only estimates the intrinsic coercive field. Real films switch by nuclei and moving walls, at lower fields. The free path holds no atoms, and its barrier depends on the cell's size. It was searched with PET-MAD, on which its way between the saddles rests. The other methods have only the saddle that is highest in the main one.", "known_errors": ["The checks against measurements give mean differences, for r²SCAN+rVV10 unless another method is named. Our marks were set beforehand. A value's is in brackets, and changes between compositions or stresses have to be within 50% of their size, with 80% going the right way.", "The polarisation, against the remanent one of AlScN, AlBN, AlYN, AlGdN, GaScN and ZnMgO films: 7% off on 15 values (mark 10%); the changes are 37% off; 6 of 6 go the right way. This met our marks.", "The steepest slope of a uniform reversal's energy against its polarisation, in stress-free cells, against alloy films' coercive fields: 4.0 times as large on 9 values (mark 50%). This missed our marks. In clamped AlScN it's 6 times. Films switch by nuclei and moving walls.", "That slope's relative changes, against those of coercive fields: the changes are 39% off; 12 of 14 go the right way. This met our marks.", "Barriers have no measured values. Other dopants weren't checked, nor the effects of vacancies.", "VASP's r²SCAN+rVV10 differs by 1% on 6 barriers (of 228 meV per formula unit on average).", "In undoped crystals, on 24 barriers (of 409 meV per formula unit on average), the differences from the RPA are 3% for r²SCAN+rVV10, 4% for r²SCAN, 8% for PBEsol, 4% for LDA and 2% for HSE06.", "The free path is searched twice, the second time harder, and the lower sound one is kept. ", "Our DFT code warns that the Berry phases' mesh is coarse, but 2×2×4 k-points changed 7 polarisations by 0.2% at most.", "Another quasi-random arrangement of the dopants changed 12 uniform barriers by 4% on average, and 19 meV per formula unit at most."], "starting_state": {"r²SCAN+rVV10": {"a_A": 3.266, "c_A": 5.227, "c_over_a": 1.6, "mean_u": 0.3818, "least_and_most_buckling_of_a_column_A": [0.33, 0.71], "volume_per_cation_site_A3": 24.14, "by_element": {"Ga": {"coordination": 3.9, "bond_A": 1.954, "bader_charge_e": 1.65}, "Ca": {"coordination": 4.0, "bond_A": 2.266, "bader_charge_e": 1.46}, "Zr": {"coordination": 4.1, "bond_A": 2.075, "bader_charge_e": 2.31}, "N": {"coordination": 3.8, "bond_A": 1.97, "bader_charge_e": -1.69}}}, "gap_eV": {"r²SCAN+rVV10": 2.07, "HSE06": 2.95}}, "uniform_reversal": {"by the layered hexagonal structure": {"motion": "Each buckled layer flattens, and buckles the other way.", "barrier_meV_per_formula_unit": {"r²SCAN+rVV10": 340.0, "r²SCAN": 348.3, "PBEsol": 316.0, "LDA": 324.8, "HSE06": 345.5}, "polarisation_uC_per_cm2": {"r²SCAN+rVV10": 123.0, "r²SCAN": 122.6, "PBEsol": 122.9, "LDA": 125.1}, "steepest_slope_as_a_field_there_and_back_MV_per_cm": {"r²SCAN+rVV10": [31.4, 28.3], "r²SCAN": [31.6, 28.4], "PBEsol": [29.4, 26.5], "LDA": [30.1, 27.4]}, "reversed_state's_energy_meV_per_formula_unit": {"r²SCAN+rVV10": 13.3, "r²SCAN": 13.1, "PBEsol": 12.4, "LDA": 12.9}, "r²SCAN+rVV10": {"anions'_mean_travel_against_the_cations_A": 1.234, "effective_charge_of_an_anion_over_that_travel_e": -3.0, "images": {"charge_switched_uC_per_cm2": [0.0, 5.6, 15.1, 30.7, 54.9, 86.3, 122.3, 156.0, 187.2, 212.4, 229.1, 239.5, 246.0], "energy_meV_per_formula_unit": [0.0, 14.8, 59.2, 129.5, 219.8, 304.2, 340.0, 308.5, 228.6, 138.5, 68.2, 26.3, 13.3], "largest_force_left_eV_per_A": 0.05}}, "top": {"r²SCAN+rVV10": {"a_A": 3.402, "c_A": 4.679, "c_over_a": 1.376, "mean_u": 0.4997, "least_and_most_buckling_of_a_column_A": [-0.01, 0.01], "volume_per_cation_site_A3": 23.44, "by_element": {"Ga": {"coordination": 3.7, "bond_A": 1.966, "bader_charge_e": 1.67}, "Ca": {"coordination": 4.7, "bond_A": 2.264, "bader_charge_e": 1.42}, "Zr": {"coordination": 4.5, "bond_A": 2.109, "bader_charge_e": 2.34}, "N": {"coordination": 3.6, "bond_A": 1.99, "bader_charge_e": -1.71}}}, "gap_eV": {"r²SCAN+rVV10": 1.62, "HSE06": 2.4}}}}, "lowest_free_path_found": {"search": "PET-MAD relaxed 10 paths, towards 1 reversed state. The one that was kept, by its r²SCAN+rVV10 top, began as the route by the layered hexagonal structure, taken by single columns. It has 18 high summits in PET-MAD, of which r²SCAN+rVV10 refined 1.", "barrier_meV_per_formula_unit": {"r²SCAN+rVV10": 92.3, "r²SCAN": 87.5, "PBEsol": 85.6, "LDA": 91.3, "HSE06": 84.2}, "r²SCAN+rVV10": {"barrier_eV_per_cell": 4.43, "barrier_over_the_lowest_uniform_one": 0.27, "columns_at_the_top": {"under a fifth of the way": 9, "on their way": 1, "over four fifths of the way": 14}}, "top": {"r²SCAN+rVV10": {"a_A": 3.284, "c_A": 5.269, "c_over_a": 1.604, "mean_u": 0.5209, "least_and_most_buckling_of_a_column_A": [-0.73, 0.7], "volume_per_cation_site_A3": 24.61, "by_element": {"Ga": {"coordination": 3.9, "bond_A": 1.95, "bader_charge_e": 1.65}, "Ca": {"coordination": 4.0, "bond_A": 2.273, "bader_charge_e": 1.46}, "Zr": {"coordination": 4.0, "bond_A": 2.076, "bader_charge_e": 2.31}, "N": {"coordination": 3.7, "bond_A": 1.966, "bader_charge_e": -1.69}}}, "gap_eV": {"r²SCAN+rVV10": 1.99, "HSE06": 2.81}}}, "changes": {"from": "GaN, stress-free", "the barrier to uniform reversal by the layered hexagonal structure, in meV per formula unit": {"r²SCAN+rVV10": -150.2, "r²SCAN": -147.1, "PBEsol": -152.1, "LDA": -162.2, "HSE06": -144.2, "methods_agree_on_the_sign": "yes"}, "the barrier on the lowest free path found, in meV per formula unit": {"r²SCAN+rVV10": -33.9, "r²SCAN": -32.5, "PBEsol": -32.9, "LDA": -35.3, "HSE06": -32.2, "methods_agree_on_the_sign": "yes"}, "the polarisation that reverses by the layered hexagonal structure, in μC/cm²": {"r²SCAN+rVV10": -11.2, "r²SCAN": -10.9, "PBEsol": -10.8, "LDA": -11.5, "methods_agree_on_the_sign": "yes"}}, "r²SCAN+rVV10_structure_at_the_top_by_the_layered_hexagonal_structure": {"cell_A": [[10.205, 0.0, 0.0], [0.0, 11.783, 0.0], [0.0, 0.0, 9.358]], "fractional_positions": {"Ga": "0.0047 0.9992 0.9726; 0.1658 0.2451 0.9726; 0.9990 0.1637 0.2173; 0.1649 0.4115 0.2120; 0.9923 0.9990 0.4681; 0.1568 0.2489 0.4677; 0.9970 0.1662 0.7235; 0.1573 0.4063 0.7256; 0.0050 0.5016 0.9669; 0.1620 0.7568 0.9546; 0.0046 0.6705 0.2206; 0.1635 0.9214 0.2281; 0.9950 0.5005 0.4745; 0.1576 0.7516 0.4859; 0.9971 0.6660 0.7209; 0.1583 0.9241 0.7124; 0.3274 0.9984 0.9713; 0.4957 0.2498 0.9665; 0.3318 0.1691 0.2242; 0.4971 0.4091 0.2166; 0.5050 0.2486 0.4758; 0.3286 0.1619 0.7171; 0.3297 0.4964 0.9561; 0.4995 0.7506 0.9495; 0.4987 0.9242 0.2215; 0.5094 0.7516 0.4924; 0.5050 0.9235 0.7196; 0.8344 0.2533 0.9619; 0.6647 0.1650 0.2147; 0.6738 0.9978 0.4696; 0.8310 0.2458 0.4783; 0.6681 0.1617 0.7269; 0.8411 0.4180 0.7225; 0.6679 0.5023 0.9559; 0.8438 0.7481 0.9663; 0.8375 0.9200 0.2121; 0.6714 0.5005 0.4885; 0.8386 0.7541 0.4752; 0.6826 0.6743 0.7224; 0.8379 0.9186 0.7291", "Ca": "0.3339 0.0031 0.4703; 0.5098 0.4081 0.7286; 0.3312 0.6726 0.7223; 0.6663 0.0002 0.9715", "Zr": "0.3289 0.6696 0.2160; 0.3273 0.4889 0.4789; 0.8346 0.4136 0.2196; 0.6683 0.6712 0.2206", "N": "0.9998 0.0034 0.2187; 0.1612 0.2480 0.2120; 0.9961 0.1643 0.4720; 0.1465 0.4102 0.4624; 0.9963 0.0052 0.7217; 0.1615 0.2450 0.7276; 0.9958 0.1666 0.9685; 0.1662 0.4143 0.9754; 0.0081 0.5059 0.2180; 0.1603 0.7574 0.2179; 0.9979 0.6626 0.4695; 0.1453 0.9091 0.4647; 0.0021 0.4995 0.7227; 0.1439 0.7631 0.7229; 0.0043 0.6634 0.9715; 0.1646 0.9179 0.9760; 0.3311 0.0034 0.2125; 0.4995 0.2470 0.2208; 0.3292 0.1936 0.4670; 0.5136 0.4152 0.4653; 0.3278 0.9971 0.7280; 0.4989 0.2242 0.7209; 0.3317 0.1665 0.9738; 0.4973 0.4205 0.9786; 0.3303 0.4908 0.2292; 0.4991 0.7609 0.2206; 0.3329 0.6703 0.4647; 0.5196 0.9085 0.4734; 0.3136 0.4861 0.7058; 0.5257 0.7578 0.7216; 0.3310 0.6624 0.9765; 0.4800 0.9069 0.9669; 0.6684 0.0001 0.2282; 0.8344 0.2420 0.2230; 0.6683 0.1651 0.4669; 0.8326 0.4155 0.4664; 0.6756 0.0002 0.7127; 0.8322 0.2540 0.7179; 0.6676 0.1892 0.9738; 0.8377 0.4202 0.9756; 0.6574 0.4959 0.2171; 0.8440 0.7543 0.2237; 0.6728 0.6641 0.4654; 0.8349 0.9150 0.4662; 0.6923 0.5138 0.7265; 0.8409 0.7544 0.7176; 0.6709 0.6691 0.9768; 0.8540 0.9056 0.9745"}}, "run_times": ["one route's r²SCAN+rVV10 relaxations and elastic bands in our DFT code, with starts and steps from PET-MAD (96 atoms): 557 s on 8 vCPUs (AMD EPYC).", "a search for paths with PET-MAD, and its r²SCAN+rVV10 saddles in our DFT code, 2 runs (96 atoms): 1,938 to 5,453 s each on 16 vCPUs (AMD EPYC).", "r²SCAN+rVV10 single points in our DFT code, with a search for lower electronic states and Bader charges (96 atoms): 499 s on 16 vCPUs (AMD EPYC).", "the phases, bands and saddle relaxed again in r²SCAN, in our DFT code, with steps from PET-MAD (96 atoms): 621 s on 8 vCPUs (AMD EPYC).", "r²SCAN single points in our DFT code, with a search for lower electronic states (96 atoms): 255 s on 16 vCPUs (AMD EPYC).", "the phases, bands and saddle relaxed again in PBEsol, in our DFT code, with steps from PET-MAD (96 atoms): 544 s on 8 vCPUs (AMD EPYC).", "PBEsol single points in our DFT code, with a search for lower electronic states (96 atoms): 84 s on 16 vCPUs (AMD EPYC).", "the phases, bands and saddle relaxed again in LDA, in our DFT code, with steps from PET-MAD (96 atoms): 575 s on 8 vCPUs (AMD EPYC).", "LDA single points in our DFT code, with a search for lower electronic states (96 atoms): 70 s on 16 vCPUs (AMD EPYC).", "HSE06 single points in our DFT code, with a search for lower electronic states (96 atoms): 52 s on one H200.", "r²SCAN+rVV10 single points in our DFT code, with a search for lower electronic states and Berry phases (96 atoms): 395 s on 16 vCPUs (AMD EPYC).", "r²SCAN single points in our DFT code, with a search for lower electronic states and Berry phases (96 atoms): 360 s on 16 vCPUs (AMD EPYC).", "PBEsol single points in our DFT code, with a search for lower electronic states and Berry phases (96 atoms): 106 s on 16 vCPUs (AMD EPYC).", "LDA single points in our DFT code, with a search for lower electronic states and Berry phases (96 atoms): 104 s on 16 vCPUs (AMD EPYC)."]}